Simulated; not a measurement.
{"formula": "Mg4GaGe3", "space_group": "Pmm2", "property": "relaxed structure and formation energy", "method": {"name": "r²SCAN", "program": "dft", "known_error": "On alloys and other crystals with few anions or none in our tests, it missed measured formation enthalpies by 0.05 eV per atom and volumes by 1.5% on average. Its competing phases and elements may have used any of our builds. Put on one zero, their energies agreed within 0.13 meV per atom in nine of ten, but about one magnetic run in fifty ended in another state."}, "notes": ["A learned potential took the relaxation's first steps, and DFT finished it. No distortion of lower symmetry was looked for, except any that an order of spins or orbitals brings, so the crystal may be unstable against one.", "The hull is built from a list of measured and predicted phases of these elements, in the same method. Most of those were relaxed by a learned potential and then loosely by DFT, which in a few left the potential's cell as it was.", "The states at the Fermi level are averaged over about 0.1 eV.", "A label such as Mg1 counts that element's sites, in the structure's order.", "The formation energy is relative to hcp Mg, α-Ga and diamond Ge.", "Our list of phases has no other structure of this formula, so none was compared."], "values": {"formation_energy_eV_per_atom": -0.141, "energy_above_hull_meV_per_atom": 122, "cohesive_energy_eV_per_atom": 2.81, "band_gap_eV": 0.0, "states_at_fermi_level_per_eV_per_atom": 0.29, "unenhanced_sommerfeld_coefficient_mJ_per_K2_per_mol_of_atoms": 0.68, "density_g_per_cm3": 4.05, "volume_Å3_per_atom": 19.7, "magnetic_order": "none", "dimensions_of_bonding": 3, "is_polar": true, "nearest_neighbours_Å": {"Ga–Ge": 2.54, "Ge–Ge": 2.58, "Mg–Ga": 2.71, "Mg–Ge": 2.71}, "neighbours": {"Mg1": "1 Ga at 2.71 Å, 6 Ge (4 at 2.89 and 2 at 3.03 Å) and 2 Mg at 3.35 Å", "Mg2": "5 Ge (1 at 2.74 and 4 at 2.88 Å), 2 Ga at 2.96 Å and 2 Mg at 3.26 Å", "Mg3": "7 Ge (1 at 2.71, 4 at 2.89 and 2 at 3.02 Å) and 2 Mg at 3.35 Å", "Mg4": "3 Ge (1 at 2.76 and 2 at 2.96 Å), 4 Ga at 2.88 Å and 2 Mg at 3.26 Å", "Ga": "2 Ge at 2.54 Å and 7 Mg (1 at 2.71, 4 at 2.88 and 2 at 2.96 Å)", "Ge1 and Ge3": "2 Ge at 2.58 Å and 7 Mg at 2.74 to 3.03 Å", "Ge2": "2 Ga at 2.54 Å and 7 Mg (1 at 2.71, 4 at 2.88 and 2 at 2.96 Å)"}, "shortest_distances_of_other_pairs_Å": {"Ga–Ga": 3.9}, "lowest_mixture_of_other_formulas": [{"formula": "Mg2Ge", "space_group": "Fm-3m", "share_of_atoms": 0.75, "formation_energy_eV_per_atom": -0.351, "structure_is_from": "the Materials Project"}, {"formula": "Ga", "share_of_atoms": 0.125}, {"formula": "Ge", "share_of_atoms": 0.125}], "energy_above_that_mixture_meV_per_atom": 122}, "structure": {"cell": {"a": 3.895, "b": 4.133, "c": 9.791}, "sites": [["Mg", "1a", 0, 0, 0], ["Mg", "1b", 0, 0.5, 0.5063], ["Mg", "1c", 0.5, 0, 0.2789], ["Mg", "1d", 0.5, 0.5, 0.7729], ["Ga", "1a", 0, 0, 0.7229], ["Ge", "1b", 0, 0.5, 0.2265], ["Ge", "1c", 0.5, 0, 0.5561], ["Ge", "1d", 0.5, 0.5, 0.0544]], "relaxed_in": "r²SCAN", "before_relaxation": {"source": "a guess, made by putting other elements into a structure that a learned potential had relaxed, and scaling its cell", "space_group": "Pmm2", "cell": {"a": 3.753, "b": 4.163, "c": 10.021}, "sites": [["Mg", "1a", 0, 0, 0], ["Mg", "1b", 0, 0.5, 0.4962], ["Mg", "1c", 0.5, 0, 0.2724], ["Mg", "1d", 0.5, 0.5, 0.7727], ["Ga", "1a", 0, 0, 0.7074], ["Ge", "1b", 0, 0.5, 0.2095], ["Ge", "1c", 0.5, 0, 0.5613], ["Ge", "1d", 0.5, 0.5, 0.0613]]}}, "notes_on_the_results": {"notes": ["No moments survive from a start with parallel spins."]}, "run_times": {"relaxation_and_ground_state": ["The learned potential PET-MAD, first guess at the structure, which DFT may not use (8 atoms): 12 s on 4 vCPUs (AMD EPYC).", "r²SCAN single point, 4 runs (8 atoms): from 9 s (210 k-points, light settings) to 24 s (560 k-points) on 4 vCPUs (AMD EPYC), summing to 62 s.", "r²SCAN relaxation, 2 runs (8 atoms): 12 s (252 k-points, 8 steps) and 16 s (560 k-points, 5 steps) on 16 vCPUs (AMD EPYC).", "r²SCAN single point with band energies (8 atoms, 288 k-points, bands at 261 k-points): 9 s on 16 vCPUs (AMD EPYC).", "Together these used 15 vCPU-minutes."]}}